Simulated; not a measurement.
{"conductor": "RuAl (CsCl type)", "boundary": "Σ3 (111)[1-10] symmetric tilt boundary", "disorientation_deg": 60.0, "guest": "Ag in place of Al", "series": ["The resistance that guests add to the Σ3 (111)[1-10] symmetric tilt boundary of RuAl (CsCl type)", "The resistance that Ag adds to conductors' grain boundaries"], "method": "Landauer transmission at zero bias between two semi-infinite perfect crystals, from plane-wave PAW DFT in our DFT code, in r²SCAN, PBEsol and LAK (the meta-GGA of Lebeda, Aschebrock and Kümmel), all on one structure. The junction's potential comes from a slab of 55 atoms, with about 15 Å or more of each crystal, k-points that span 38 Å or more, a Gaussian smearing of 0.1 eV and no search for lower electronic states. Each crystal's potential comes from a bulk run of its own. The plane waves fade out smoothly around 450 eV in r²SCAN, 360 eV in PBEsol and 570 eV in LAK. The conductance per area, G, is averaged over the electrons' energies at 300 K, with the atoms at rest, and is summed over 1,801 inequivalent k-points in r²SCAN, which the program refined. With G₁ and G₂ the perfect crystals' ballistic conductances, the specific resistance is 1/G − (1/G₁ + 1/G₂)/2, a formula that takes the arriving electrons' directions to be randomised. 1 fΩ m² is 10⁻¹⁵ Ω m². Those sizes and methods are of the cell with 6.49 guests per nm². The clean boundary has the same cutoffs, in its own repeat.", "structure_found_by": "The clean boundary is flat, ordered and at 0 K. 1,140 trials on interatomic potentials, ranked by the learned potential PET-MAD, proposed its forms, at the crystal's own composition. r²SCAN relaxed the best in a periodic bicrystal, whose boundaries are about 12 Å apart, and this is the lowest that ended soundly, or the simplest that ties with it. It was then set between two perfect crystals at r²SCAN's lattice, which were held at the offset of that bicrystal's grains, and r²SCAN relaxed the 19 Å between them again, in a slab with about 7 Å or more of each. At 1.62 guests per nm², a learned potential proposed the guest's sites, r²SCAN relaxed 2 of them, and the lowest sound one was taken. Each denser cell starts from that site in a smaller repeat, with no new search, so it needn't be the lowest form at its coverage, and whether it would form wasn't calculated. Every cell was relaxed as a bicrystal with guests at one of its two boundaries, whose grains could part and slide, and then between perfect crystals as the clean one was. The guests are an ordered array, and not a random one. The dilute guest had no moment over 0.1 μB, so no cell has spin.", "tests": "On 15 ordered grain boundaries in 11 conductors, 25 Å of each crystal in the slab changed the resistance by at most 0.5%. Relaxing a region about 10 Å thicker around each of those boundaries changed its resistance by at most 2%. As a second code, SIESTA with TBtrans repeated 200 of our smaller ordered boundaries in PBEsol, on the same structures and by the same formula. Of those, 95 had a guest, and 183 were drawn at random. It gave no result on 2 more. Our DFT code's whole resistance differed from SIESTA's by a median 1.3%, and by at most 20%. In seven null tests, in which the guest was the host's own atom in a shaken supercell, the resistance came within 1.5% of the clean boundary's, and our margin for a real change is twice that. Without the refined run, what the guests add in the main method moved by a median 0.2% of the clean boundary's resistance, and by at most 3%, in 51 cells of 19 cases. A null test at copper's coherent twin was then 3.6% off, so without that run the margin is 7% at a boundary that reflects under a tenth.", "lab_check": "We found no usable measurement of what a known amount of an impurity adds to a boundary's resistance. On elemental metals' clean boundaries this method missed its lab check, as in earlier studies, since real polycrystals resisted up to several times as much.", "the_dilute_site": {"about": "In r²SCAN, PBEsol and RPBE, on r²SCAN's structures, scaled to each method's lattice, at a fixed length and at 0 K. A negative energy favours the boundary over the guest's lowest such site in the bulk. In 20 tests, twice the area moved such an energy by about 0.04 eV on average (3 to 6% of the mean size), and by 0.2 eV at most. The lab check above isn't of these energies.", "sort": "in place of Al", "distance_from_the_boundary's_plane_A": 0.0, "segregation_energy_eV": {"r²SCAN": -1.33, "PBEsol": -1.14, "RPBE": -1.2}}, "by_coverage": [{"guests_per_nm2": 1.62, "guests'_spacing_along_their_rows_and_between_those_A": [8.4, 7.3], "doubts": ["Some of these results are doubtful; see the notes after them."], "results": {"r²SCAN": {"specific_resistance_fOhm_m2": 1.25, "conductance_per_fOhm_m2": 0.5067, "perfect_crystal's_ballistic_conductance_per_fOhm_m2": 1.39, "percent_of_channels_reflected": 63.5, "program's_estimate_of_the_k_sum's_error_in_the_conductance_percent": 0.8}, "PBEsol": {"specific_resistance_fOhm_m2": 1.24, "conductance_per_fOhm_m2": 0.5098, "perfect_crystal's_ballistic_conductance_per_fOhm_m2": 1.38, "percent_of_channels_reflected": 63.2, "program's_estimate_of_the_k_sum's_error_in_the_conductance_percent": 0.8}, "LAK": {"specific_resistance_fOhm_m2": 1.27, "conductance_per_fOhm_m2": 0.5008, "perfect_crystal's_ballistic_conductance_per_fOhm_m2": 1.38, "percent_of_channels_reflected": 63.8, "program's_estimate_of_the_k_sum's_error_in_the_conductance_percent": 0.7}}, "clean_boundary's_specific_resistance_fOhm_m2": {"r²SCAN": 1.5, "PBEsol": 1.5, "LAK": 1.53}, "added_resistance_fOhm_m2": {"r²SCAN": -0.25, "PBEsol": -0.26, "LAK": -0.25}, "added_as_percent_of_the_clean": {"r²SCAN": -17, "PBEsol": -17, "LAK": -17}, "agreement": "All 3 methods with a value have it lower the resistance, by 17%.", "in_r²SCAN": {"guest's_neighbours_within_1.25_times_its_shortest_bonds_A": {"Ru": [2.73, 2.73, 2.73, 2.73, 2.73, 2.73, 2.73, 2.73], "Al": [3.12, 3.12, 3.12, 3.12, 3.12, 3.12]}, "widening_over_the_clean_boundary_A": 0.04, "grains'_slide_from_the_start_A": 0.0, "largest_change_in_a_distance_under_3.5_A_from_the_start_A": 0.01, "guest's_Bader_charge_e": -0.11}, "notes_on_the_results": {"doubts": ["In r²SCAN and PBEsol and LAK this cell or the clean one lacks the second, refined self-consistent run, so their difference is less sure."]}}, {"guests_per_nm2": 3.24, "guests'_spacing_along_their_rows_and_between_those_A": [4.2, 7.3], "doubts": ["Some of these results are doubtful; see the notes after them."], "results": {"r²SCAN": {"specific_resistance_fOhm_m2": 1.09, "conductance_per_fOhm_m2": 0.5511, "perfect_crystal's_ballistic_conductance_per_fOhm_m2": 1.39, "percent_of_channels_reflected": 60.3, "program's_estimate_of_the_k_sum's_error_in_the_conductance_percent": 0.7}, "PBEsol": {"specific_resistance_fOhm_m2": 1.08, "conductance_per_fOhm_m2": 0.5562, "perfect_crystal's_ballistic_conductance_per_fOhm_m2": 1.39, "percent_of_channels_reflected": 59.9, "program's_estimate_of_the_k_sum's_error_in_the_conductance_percent": 0.7}, "LAK": {"specific_resistance_fOhm_m2": 1.12, "conductance_per_fOhm_m2": 0.5443, "perfect_crystal's_ballistic_conductance_per_fOhm_m2": 1.39, "percent_of_channels_reflected": 60.8, "program's_estimate_of_the_k_sum's_error_in_the_conductance_percent": 0.7}}, "clean_boundary's_specific_resistance_fOhm_m2": {"r²SCAN": 1.5, "PBEsol": 1.5, "LAK": 1.53}, "added_resistance_fOhm_m2": {"r²SCAN": -0.41, "PBEsol": -0.42, "LAK": -0.41}, "added_as_percent_of_the_clean": {"r²SCAN": -27, "PBEsol": -28, "LAK": -27}, "agreement": "All 3 methods with a value have it lower the resistance, by 27% to 28%.", "in_r²SCAN": {"guest's_neighbours_within_1.25_times_its_shortest_bonds_A": {"Ru": [2.72, 2.72, 2.73, 2.73, 2.73, 2.73, 2.74, 2.74], "Al": [3.13, 3.13, 3.13, 3.13, 3.13, 3.13]}, "widening_over_the_clean_boundary_A": 0.08, "grains'_slide_from_the_start_A": 0.0, "largest_change_in_a_distance_under_3.5_A_from_the_start_A": 0.07, "guest's_Bader_charge_e": -0.1}, "notes_on_the_results": {"doubts": ["In r²SCAN and PBEsol and LAK this cell or the clean one lacks the second, refined self-consistent run, so their difference is less sure."]}}, {"guests_per_nm2": 6.49, "guests'_spacing_along_their_rows_and_between_those_A": [4.2, 3.7], "doubts": ["Some of these results are doubtful; see the notes after them."], "results": {"r²SCAN": {"specific_resistance_fOhm_m2": 0.838, "conductance_per_fOhm_m2": 0.6416, "perfect_crystal's_ballistic_conductance_per_fOhm_m2": 1.39, "percent_of_channels_reflected": 53.8, "program's_estimate_of_the_k_sum's_error_in_the_conductance_percent": 0.7}, "PBEsol": {"specific_resistance_fOhm_m2": 0.813, "conductance_per_fOhm_m2": 0.6519, "perfect_crystal's_ballistic_conductance_per_fOhm_m2": 1.39, "percent_of_channels_reflected": 53.0, "program's_estimate_of_the_k_sum's_error_in_the_conductance_percent": 0.7}, "LAK": {"specific_resistance_fOhm_m2": 0.885, "conductance_per_fOhm_m2": 0.6235, "perfect_crystal's_ballistic_conductance_per_fOhm_m2": 1.39, "percent_of_channels_reflected": 55.2, "program's_estimate_of_the_k_sum's_error_in_the_conductance_percent": 0.7}}, "clean_boundary's_specific_resistance_fOhm_m2": {"r²SCAN": 1.5, "PBEsol": 1.5, "LAK": 1.53}, "added_resistance_fOhm_m2": {"r²SCAN": -0.67, "PBEsol": -0.68, "LAK": -0.64}, "added_as_percent_of_the_clean": {"r²SCAN": -44, "PBEsol": -46, "LAK": -42}, "agreement": "All 3 methods with a value have it lower the resistance, by 42% to 46%.", "in_r²SCAN": {"guest's_neighbours_within_1.25_times_its_shortest_bonds_A": {"Ru": [2.72, 2.72, 2.72, 2.72, 2.72, 2.72, 2.78, 2.78], "Al": [3.17, 3.17, 3.17, 3.17, 3.17, 3.17]}, "widening_over_the_clean_boundary_A": 0.18, "grains'_slide_from_the_start_A": 0.01, "largest_change_in_a_distance_under_3.5_A_from_the_start_A": 0.11, "guest's_Bader_charge_e": -0.07}, "notes_on_the_results": {"doubts": ["In r²SCAN and PBEsol and LAK this cell or the clean one lacks the second, refined self-consistent run, so their difference is less sure."]}}], "the_boundary": {"about": "In r²SCAN, for the clean boundary in the periodic bicrystal. A bond joins unlike atoms within 3.23 Å. An atom is disturbed if its neighbours lie, as a root mean square, over a tenth of the shortest bond from their places in either grain.", "lattice_constants_A": [2.983, 2.983, 2.983], "energy_J_m2": 1.557, "excess_volume_A3_per_A2": 0.43, "repeat's_area_A2": 15.4, "the_boundary's_plane_is": "a mirror", "disturbed_atoms_per_nm2": 32.4, "net_bonds_missing_per_nm2": 13.0, "shortest_distances_A": {"bicrystal": {"Al–Al": 2.92, "Al–Ru": 2.49, "Ru–Ru": 2.32}, "bulk": {"Al–Al": 2.98, "Al–Ru": 2.58, "Ru–Ru": 2.98}}}, "structure_at_6.49_guests_per_nm2": {"guest's_place_among_the_atoms_between_counted_from_0": 10, "repeat_in_the_plane_A": [[4.2186, 0.0, 0.0], [2.1093, 3.6535, 0.0]], "lower_crystal": {"fills_the_heights_below_A": 3.224, "vectors_A": [[-2.1093, 3.6535, 0.0], [-4.2186, 0.0, 0.0], [-2.1093, 1.2178, 1.7223]], "atoms_A": [["Ru", 2.108, 0.002, 6.238], ["Al", 2.108, 0.002, 8.821]]}, "atoms_between_A": [["Al", 2.108, 0.002, 3.642], ["Ru", 2.108, 2.438, 4.52], ["Al", 4.218, 1.22, 5.387], ["Ru", 2.108, 0.002, 6.218], ["Al", 2.108, 2.438, 7.134], ["Ru", 4.217, 1.22, 7.971], ["Al", 2.107, 0.003, 8.741], ["Ru", 2.107, 2.438, 9.795], ["Al", 4.216, 1.221, 10.546], ["Ru", 2.106, 0.003, 11.355], ["Ag", 2.106, 2.439, 12.571], ["Ru", 2.106, 0.004, 13.788], ["Al", 4.215, 1.222, 14.596], ["Ru", 2.105, 2.44, 15.348], ["Al", 2.105, 0.005, 16.402], ["Ru", 4.215, 1.223, 17.172], ["Al", 2.105, 2.441, 18.009], ["Ru", 2.106, 0.005, 18.924], ["Al", 4.215, 1.223, 19.756], ["Ru", 2.106, 2.441, 20.623], ["Al", 2.106, 0.006, 21.501]], "upper_crystal": {"fills_the_heights_above_A": 21.919, "vectors_A": [[2.1093, -3.6535, 0.0], [4.2186, 0.0, 0.0], [2.1093, -1.2178, 1.7223]], "atoms_A": [["Ru", 2.106, 0.006, 18.905], ["Al", 2.106, 0.006, 21.488]]}}, "run_times": ["r²SCAN relaxation between two leads, in our DFT code, 2 runs (37 atoms): 12 to 301 s each on 16 vCPUs (AMD EPYC, Intel Xeon).", "r²SCAN relaxation of a bicrystal and its third vector, in our DFT code, 2 runs (112 atoms): 30 to 52 s each on 32 vCPUs (AMD EPYC, Intel Xeon).", "r²SCAN relaxation between two leads, in our DFT code, 2 runs (74 to 148 atoms): 144 to 147 s each on 32 vCPUs (AMD EPYC, Intel Xeon).", "r²SCAN transmission in our DFT code, 2 runs (110 to 220 atoms): 2,527 to 2,696 s each on 32 vCPUs (AMD EPYC, Intel Xeon).", "PBEsol transmission in our DFT code, 2 runs (110 to 220 atoms): 1,453 to 2,943 s each on 32 vCPUs (AMD EPYC, Intel Xeon).", "LAK transmission in our DFT code, 2 runs (110 to 220 atoms): 2,093 to 3,767 s each on 32 vCPUs (AMD EPYC, Intel Xeon).", "r²SCAN transmission in our DFT code, 2 runs (55 atoms): 186 to 2,005 s each on 16 vCPUs (Intel Xeon).", "PBEsol transmission in our DFT code, 2 runs (55 atoms): 139 to 983 s each on 16 vCPUs (Intel Xeon, Intel Xeon 6975P-C).", "LAK transmission in our DFT code, 2 runs (55 atoms): 338 to 2,905 s each on 16 vCPUs (Intel Xeon).", "r²SCAN relaxation of a bicrystal and its third vector, in our DFT code, 4 runs (28 to 56 atoms): 13 to 47 s each on 16 vCPUs (AMD EPYC, Intel Xeon)."]}